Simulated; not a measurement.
{"formula": "La2PdAu", "space_group": "P2_1/m", "property": "relaxed structure and formation energy", "method": {"name": "r²SCAN", "program": "our DFT code", "known_error": "On alloys and other crystals with few anions or none in our tests, it missed measured formation enthalpies by 0.05 eV per atom and volumes by 1.5% on average. Its competing phases and elements may have used any of our builds. Put on one zero, their energies agreed within 0.13 meV per atom in nine of ten, but about one magnetic run in fifty ended in another state."}, "notes": ["A learned potential took the relaxation's first steps, and DFT finished it. No distortion of lower symmetry was looked for, except any that an order of spins or orbitals brings, so the crystal may be unstable against one.", "The values with spin–orbit coupling rest on a further run, with no atom moved. All the others leave it out. In our tests on six compounds, our DFT code and VASP differed by 0.01 eV per atom on average in the coupling's effect on the formation energy.", "The hull is built from a list of measured and predicted phases of these elements, in the same method. Most of those were relaxed by a learned potential and then loosely by DFT, which in a few left the potential's cell as it was.", "In our tests the cohesive energies of 22 transition metals missed by 0.4 eV per atom on average, and a compound carries its elements' errors in proportion.", "The states at the Fermi level are averaged over about 0.1 eV.", "A label such as La1 counts that element's sites, in the structure's order.", "The formation energy is relative to double hcp La, fcc Pd (ferromagnetic in r²SCAN, unlike the real metal; the moments lower that metal by about 10 meV per Pd atom) and fcc Au."], "structure": {"cell": {"a": 6.075, "b": 4.684, "c": 7.996, "beta": 110.05}, "sites": [["La", "2e", 0.2266, 0.25, 0.4356], ["La", "2e", 0.2342, 0.25, 0.9275], ["Pd", "2e", 0.6738, 0.25, 0.2943], ["Au", "2e", 0.6764, 0.25, 0.7932]], "relaxed_in": "r²SCAN", "before_relaxation": {"source": "a calculated one from the Alexandria database", "space_group": "P2_1/m", "cell": {"a": 6.008, "b": 4.768, "c": 7.978, "beta": 109.45}, "sites": [["La", "2e", 0.2246, 0.25, 0.4358], ["La", "2e", 0.2319, 0.25, 0.9296], ["Pd", "2e", 0.6745, 0.25, 0.2934], ["Au", "2e", 0.6745, 0.25, 0.792]]}}, "values": {"formation_energy_eV_per_atom": -0.864, "energy_above_hull_meV_per_atom": 8, "cohesive_energy_eV_per_atom": 4.71, "band_gap_eV": 0.0, "states_at_fermi_level_per_eV_per_atom": 0.9, "unenhanced_sommerfeld_coefficient_mJ_per_K2_per_mol_of_atoms": 2.13, "density_g_per_cm3": 9.03, "volume_Å3_per_atom": 26.72, "magnetic_order": "none", "formation_energy_with_spin_orbit_eV_per_atom": -0.879, "band_gap_with_spin_orbit_eV": 0.0, "states_at_fermi_level_with_spin_orbit_per_eV_per_atom": 0.87, "dimensions_of_bonding": 3, "is_polar": false, "nearest_neighbours_Å": {"Pd–Au": 3.08, "La–Pd": 3.1}, "neighbours": {"La1": "4 Pd (2 at 3.10, 1 at 3.15 and 1 at 3.28 Å), 3 Au (2 at 3.15 and 1 at 3.21 Å) and 8 La at 3.90 to 4.08 Å", "La2": "3 Pd (2 at 3.10 and 1 at 3.22 Å), 4 Au (2 at 3.15, 1 at 3.18 and 1 at 3.22 Å) and 8 La at 3.83 to 4.15 Å", "Pd": "2 Au at 3.08 Å and 7 La at 3.10 to 3.28 Å", "Au": "2 Pd at 3.08 Å and 7 La at 3.15 to 3.22 Å"}, "lowest_mixture_of_other_formulas": [{"formula": "LaAu", "space_group": "Cmcm", "share_of_atoms": 0.5, "formation_energy_eV_per_atom": -0.9, "structure_is_from": "the Materials Project"}, {"formula": "LaPd", "space_group": "Cmcm", "share_of_atoms": 0.5, "formation_energy_eV_per_atom": -0.844, "structure_is_from": "the Materials Project"}], "energy_above_that_mixture_meV_per_atom": 8}, "notes_on_the_results": {"notes": ["Another structure of this formula, one from OQMD in space group Amm2, is level with the crystal, and has nearly the same volume.", "No lower state came from starting with parallel or opposed spins."]}, "run_times": {"relaxation_and_ground_state": ["The learned potential PET-MAD, first guess at the structure, which DFT may not use (8 atoms): 16 s on 4 vCPUs (Intel Xeon).", "Our DFT code, r²SCAN single point, 15 runs (8 atoms): from 15 s (150 k-points, light settings) to 50 s (150 k-points, spin-polarised, light settings) on 4 vCPUs (AMD EPYC), summing to 7.8 min.", "Our DFT code, r²SCAN single point, 3 runs: from 13 s (8 atoms, 420 k-points) to 19 s (16 atoms, 84 k-points, spin-polarised, light settings) on 16 vCPUs (AMD EPYC), summing to 50 s.", "Our DFT code, r²SCAN relaxation (8 atoms, 200 k-points, 5 steps): 15 s on 16 vCPUs (AMD EPYC).", "Our DFT code, r²SCAN single point with band energies (8 atoms, 210 k-points, bands at 311 k-points): 21 s on 16 vCPUs (AMD EPYC).", "Our DFT code, r²SCAN single point with density of states (8 atoms, 90 k-points, 720-point k-mesh for the density of states): 10 s on 16 vCPUs (AMD EPYC).", "Our DFT code, r²SCAN+SOC single point with density of states (8 atoms, 90 k-points, 720-point k-mesh for the density of states): 49 s on 16 vCPUs (AMD EPYC).", "Together these used 71 vCPU-minutes."]}}